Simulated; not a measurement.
{"molecule": "InH3(NHMe2)", "what": "The cross section and rate for the ionisation of (dimethylamine)trihydridoindium by electrons, with its polarisability, in the gas", "formula": "C2H10InN", "ligands": {"NHMe2": "dimethylamine"}, "about": "Each species is calculated as one molecule in vacuum, in its lowest form found. Molecules are chosen to fill series, and some have never been made.", "series": ["The ions of MH3(NHMe2), in the gas", "The ions of In(NHMe2)X3, in the gas", "The ions of InH3L (L neutral), in the gas"], "method": {"structure": "The lowest form found of the neutral, a singlet, from starts that the learned potential OrbMol-v2 proposed. It was relaxed in ωB97X-D3(BJ), in PySCF.", "cross_section": "The binary-encounter-Bethe (BEB) model of Kim and Rudd (Phys. Rev. A 50, 3954), a formula with no fitted constant, on the binding and kinetic energies of Hartree–Fock orbitals from PySCF 2.15.1. Those are in def2-TZVP. The level with the largest share (100%) of the orbital that ωB97X-D3(BJ)'s ion lacks is moved to ωB97M-V's vertical ionisation energy, as is any that lies above that, and the others keep Hartree–Fock's energies, which are often too deep. The rates depend strongly on those levels, so they're rougher than the peak. It's the total over all the ions that a collision gives, but leaves out excitation followed by autoionisation. Orbitals of like energies are listed together. Atoms beyond Ne have that basis uncontracted, and SBKJC core potentials, after Huo and Kim (Chem. Phys. Lett. 319, 576). Ionisation from those cores is left out.", "on_G₀W₀'s_levels": "The same sum, on ωB97X-D3(BJ)'s orbitals in that basis, with their binding energies from PySCF's G₀W₀ (density-fitted, by analytic continuation), and with no level moved. Each estimates a band of the photoelectron spectrum, without spin–orbit coupling, though beyond about 20 eV a real band often breaks up into satellites. Levels that DFT puts deeper than 40 eV only keep DFT's energies, and are marked so. A level's make-up is Löwdin's, in the free atoms' orbitals.", "dipole_and_polarisability": "ωB97M-V without its VV10 term, in PySCF, with all electrons in x2c-TZVPPall and diffuse functions. The polarisability is the electronic part alone, from the dipole in small static fields."}, "checks_against_measurements": ["On 13 measured peak cross sections of main-group molecules (etchants, CO2 and halides of Si, Ga, Ge and Sn), BEB on Hartree–Fock's levels is off by a mean of 1.54 Å² (20.6%), and it misses the limits that were set beforehand (20% in values, 50% in their differences, and 85% of those with the right sign). Its mean signed error is -9.8%, and its largest is 3.71 Å². Its differences between related molecules are 38% off, and 10 of the 11 that are clearly not zero have the right sign. On those 13, BEB on G₀W₀'s levels is off by 22.7%, and misses the limits too. On 7 more (alcohols, oxides of nitrogen and C2H2), which are too few to judge, the two are off by 12.5% and 20.6%, or 16.1% and 19.5% with a rough value for SiMe4.", "The rates, and the cross sections away from the peak, aren't checked.", "On 240 measured photoelectron bands up to 20 eV, of 50 small closed-shell molecules with no metal (matched in order), G₀W₀ is off by a mean of 0.24 eV (1.6%) and at most 1.0 eV, which passes the limit of 3% that was set beforehand. On 58 measured first bands of closed shells, many with heavy atoms, G₀W₀ is off by a mean of 0.15 eV (1.3%) and at most 0.5 eV, which passes the limit of 3% that was set beforehand. Radicals' aren't checked.", "On 16 measured polarisabilities (of hydrides, halides, three metallocenes and OsO4), ωB97M-V is off by a mean of 0.31 Å³ (3.6%), which passes the limit of 6% that was set beforehand, as do its trends. It had no case like this one, so this counts as unchecked."], "vertical_ionisation_energy_eV": {"ωB97M-V": 9.57, "PBE0-D3(BJ)": 9.29, "r²SCAN-D4": 9.2, "B2GP-PLYP-D3(BJ)": 9.39, "CCSD(T)": 9.52}, "Hartree–Fock_orbitals_[binding_eV,kinetic_eV,electrons]": [[10.1, 18.0, 4, "moved to the ionisation energy"], [11.7, 39.2, 2], [14.3, 20.8, 2], [15.0, 32.5, 4], [15.7, 27.7, 2], [17.2, 35.2, 2], [18.2, 27.6, 2], [19.3, 32.1, 2], [24.4, 39.4, 2], [26.5, 98.7, 2], [26.7, 118.4, 8], [26.9, 68.7, 2], [34.2, 47.2, 2], [96.1, 89.6, 6], [143.4, 59.7, 2], [306.9, 436.0, 4], [424.9, 601.9, 2]], "BEB_cross_section_Å²": {"10 eV": 0.171, "12 eV": 1.01, "15 eV": 2.38, "20 eV": 5.11, "30 eV": 9.09, "50 eV": 12.5, "70 eV": 13.2, "100 eV": 12.9, "200 eV": 10.3, "500 eV": 6.2, "1000 eV": 3.81}, "its_peak": {"eV": 74, "Å²": 13.2}, "BEB_rate_coefficient_for_Maxwellian_electrons_m³_per_s": {"kT = 2 eV": {"value": 4.7e-16, "with_the_methods'_highest_and_lowest_ionisation_energies": [4.7e-16, 5.8e-16]}, "kT = 3 eV": {"value": 3.3e-15, "with_the_methods'_highest_and_lowest_ionisation_energies": [3.3e-15, 3.9e-15]}, "kT = 5 eV": {"value": 2e-14, "with_the_methods'_highest_and_lowest_ionisation_energies": [2e-14, 2.1e-14]}, "kT = 10 eV": {"value": 9.5e-14, "with_the_methods'_highest_and_lowest_ionisation_energies": [9.5e-14, 1e-13]}}, "on_G₀W₀'s_levels": {"G₀W₀_levels_[binding_eV,kinetic_eV,electrons,make-up]": [[9.7, 18.9, 4, "66% H 1s, 29% In 5p"], [10.7, 42.0, 2, "53% N 2p, 26% H 1s"], [13.7, 23.4, 2, "44% H 1s, 31% In 5s"], [14.1, 33.5, 2, "54% C 2p, 33% H 1s"], [14.3, 29.9, 2, "38% H 1s, 36% C 2p"], [14.9, 28.2, 2, "60% C 2p, 37% H 1s"], [16.2, 36.5, 2, "46% C 2p, 31% N 2p"], [16.9, 27.1, 2, "43% C 2p, 24% N 2p"], [17.9, 33.0, 2, "35% N 2p, 34% C 2p"], [22.0, 42.8, 2, "35% H 1s, 26% C 2s"], [23.3, 118.1, 10, "97% In 4d"], [24.0, 40.8, 2, "46% C 2s, 29% H 1s"], [29.6, 48.0, 2, "47% N 2s"], [84.0, 89.9, 6, "100% In 4p", "DFT's"], [127.1, 60.5, 2, "99% In 4s", "DFT's"], [280.9, 435.5, 4, "99% C 1s", "DFT's"], [393.7, 601.4, 2, "100% N 1s", "DFT's"]], "BEB_cross_section_Å²": {"10 eV": 0.11, "12 eV": 1.0, "15 eV": 2.5, "20 eV": 5.54, "30 eV": 9.97, "50 eV": 13.6, "70 eV": 14.4, "100 eV": 14.0, "200 eV": 11.2, "500 eV": 6.72, "1000 eV": 4.12}, "its_peak": {"eV": 73, "Å²": 14.4}, "BEB_rate_coefficient_for_Maxwellian_electrons_m³_per_s": {"kT = 2 eV": 4.6e-16, "kT = 3 eV": 3.5e-15, "kT = 5 eV": 2.1e-14, "kT = 10 eV": 1e-13}, "agreement": "Its first level, at 9.70 eV, is 1% above ωB97M-V's vertical ionisation energy without its spin–orbit shift. Its peak is 9% above that on Hartree–Fock's levels, and its rate at kT = 3 eV is 3% above theirs."}, "in_ωB97M-V": {"dipole_moment_D": 4.67, "mean_polarisability_Å³": 11.7}, "atoms_in_ωB97X-D3(BJ)_Å": "In 0.000 0.000 0.000; H 1.220 -0.982 -0.753; H 0.155 1.729 -0.092; H -1.581 -0.677 0.254; C 2.162 0.286 2.292; N 0.773 -0.185 2.207; C -0.128 0.537 3.115; H 2.558 0.222 3.321; H 2.200 1.334 1.961; H 2.792 -0.311 1.619; H 0.743 -1.176 2.426; H -1.142 0.120 3.032; H -0.165 1.593 2.810; H 0.209 0.480 4.165", "run_times": ["ωB97X-D3(BJ) relaxations of a neutral species, with its vibrations, and its single points in four functionals and with spin–orbit coupling, and its ions at that structure, its Hartree–Fock orbitals and its dipole in small fields, in PySCF (14 atoms): 525 s on 4 vCPUs (AMD EPYC).", "ωB97X-D3(BJ) single points of a neutral and its cation, with the neutral's Hartree–Fock orbitals and G0W0 levels, in PySCF (14 atoms): 43 s on 4 vCPUs (Intel Xeon)."]}